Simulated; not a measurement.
{"formula": "CsBaCo2Br8", "space_group": "P-1", "property": "magnetic ground state among collinear orders", "method": {"name": "r²SCAN+U+rVV10 (U = 2.3 eV on Co)", "program": "dft", "known_error": "On oxides and halides with a U in our tests, it told rightly whether a magnet has a net moment or is an antiferromagnet in 158 of 184, missed measured ordered moments by 0.3 μB on average, and gave an order to 10 of 11 that really have none. Its competing phases and elements may have used any of our builds. Put on one zero, their energies agreed within 0.13 meV per atom in nine of ten, but about one magnetic run in fifty ended in another state."}, "notes": ["The moments are spins alone, and a site's is that within a sphere whose radius is about 0.4 of its atom's shortest bond.", "A label such as Br3 counts that element's sites, in the structure's order.", "In our tests on five chlorides and bromides, the gap in r²SCAN with a U was up to 1.5 eV too narrow.", "With a U, an order of the d orbitals can distort a crystal far more than it really does."], "caution": "Some of these results are doubtful; see the notes after them.", "values": {"magnetic_order": "antiferromagnetic", "kind_of_order_is_decided_in_this_method": true, "net_moment_μB_per_formula_unit": 0.0, "site_moments_μB": {"Co": [2.62, -2.62], "Br3": [0.32, -0.32], "Br2": [0.04, -0.04], "Br4": [0.05, -0.05], "Br1": [0.06, -0.06]}, "list_of_orders": [{"order": "the ground state's order (spins opposed in none of the Co–Co pairs at 5.90 Å, none at 6.26 Å, none at 6.34 Å and all at 6.52 Å)", "energy_meV_per_magnetic_atom": -1.4}, {"order": "spins opposed in none of the Co–Co pairs at 5.90 Å, all at 6.26 Å, none at 6.34 Å and all at 6.52 Å", "energy_meV_per_magnetic_atom": -1.3}, {"order": "spins opposed in none of the Co–Co pairs at 5.90 Å, none at 6.26 Å, all at 6.34 Å and all at 6.52 Å", "energy_meV_per_magnetic_atom": -1.1}, {"order": "spins opposed in none of the Co–Co pairs at 5.90 Å, all at 6.26 Å, all at 6.34 Å and all at 6.52 Å", "energy_meV_per_magnetic_atom": -0.9}, {"order": "parallel spins", "energy_meV_per_magnetic_atom": 0}, {"order": "spins opposed in all of the Co–Co pairs at 5.90 Å, all at 6.26 Å, all at 6.34 Å and all at 6.52 Å", "energy_meV_per_magnetic_atom": 8.1}]}, "structure": {"cell": {"a": 6.884, "b": 7.117, "c": 10.548, "alpha": 71.94, "beta": 89.78, "gamma": 61.23}, "sites": [["Cs", "1a", 0, 0, 0], ["Ba", "1f", 0.5, 0, 0.5], ["Co", "2i", 0.2798, 0.5002, 0.7603], ["Br", "2i", 0.0514, 0.1296, 0.3109], ["Br", "2i", 0.2248, 0.2191, 0.7127], ["Br", "2i", 0.3706, 0.3795, 0.0048], ["Br", "2i", 0.3963, 0.5063, 0.3251]], "relaxed_in": "r²SCAN+U+rVV10 (U = 2.3 eV on Co)", "starting_structure": "a calculated one from the Alexandria database"}, "ground_state": {"method": "r²SCAN+U+rVV10", "program": "dft", "energy_above_hull_meV_per_atom": 112}, "notes_on_the_results": {"notes": ["By their coarse meshes of k-points, the list's energies can be several meV off.", "The crystal's relaxation began in space group R-3 with 12 atoms in the primitive cell, and didn't keep that symmetry.", "Spins are parallel out to 6.34 Å, and opposed in all of the Co–Co pairs at 6.52 Å and in half at 6.72 Å. The spins form alternating (010) layers, 5.8 Å apart.", "This is the lowest state found from 18 collinear starts. The list's distances and energies, per Co, are from rougher runs with fewer k-points, on the structure relaxed from parallel spins. With the full k-points, and relaxed only where that promised a gain, this state lies 1.4 meV per Co below parallel spins. Relaxing this order promised next to no gain, so its structure is the one to which the parallel start relaxed. The list leaves out further states, from −0.3 up.", "The electrons with a U may settle in several states, and this is the lowest that a search found in this cell. The orbitals with a U have less symmetry than the starting structure, and the atoms were free to follow. A run that starts from free atoms' orbitals, with high parallel spins, ends instead in a metal. That lies 3 meV per atom above the lowest state that a search of the orbitals finds, with both on a starting guess that a learned potential had relaxed and DFT hadn't."]}}